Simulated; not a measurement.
{"film": "amorphous In–Zn oxide (In:Zn = 1:5)", "defect": "an oxygen vacancy", "method": "Plane-wave PAW DFT in VASP 6.6.1, with the potentials In_d, Ga_d_GW, Zn, O and H, at 450 eV, in a periodic amorphous cell of about 72 metal atoms, made self-consistent at the one k-point (¼, ¼, ¼). Each run begins with a rough one in PBEsol, which in a charged cell gives a BRMIX warning, as it starts from neutral atoms. Every run is a single point at a structure that r²SCAN relaxed in our DFT code, in a cell that a learned potential had quenched. A defect's structure is a minimum from a search about one site. It needn't be the lowest there, nor its charge the stable one. The cell has one defect for about 100 O, and a uniform background cancels any charge. Its O are matched to the perfect film's by the least movement, which also names any vacant site, and a distance from the defect is from the nearest of that site and its H. The O K edge is the absorption of X-rays by one O's 1s electron, in the dipole approximation, as the mean of three polarisations. The cell is made self-consistent, without spin, with a whole 1s electron or half of one taken from that O and from the cell, in the meta-GGA r²SCAN or LAK. With that density held, the empty levels are found at four special k-points. A line's energy is its level, plus the cost in total energy of the whole hole in the same functional, plus one constant for each method, which puts crystalline ZnO's highest peak at 537.6 eV, the median of seven published spectra, which span 1.1 eV. Lines are Gaussians, 1 eV wide at half height, and there are no vibrations or excitations of a second electron. Everything is for 528 to 548 eV. The edge is where the cross-section first reaches 0.25 Mb, the mean energy is weighted by it, and a peak is a maximum that stands out by 3% of the highest. An initial-state shift is the depth of r²SCAN's 1s level with no hole, less the mean in the perfect cell. For that, the levels of the half of the atoms that lie furthest from the defect are aligned with the perfect cell's. The O is the hydroxyl's, or at a vacancy the one within 4 Å whose level the vacancy changes most, up or down. It's compared with the O at the same site of the perfect film. A film's spectrum would be the mean over all its O. The initial-state shifts aren't corrected for the charged defect's periodic images or background. In, Ga and Zn count as bonded to O within 2.65, 2.35 and 2.5 Å, and to H within 2.45, 2.2 and 2.25, and H to O within 1.3.", "film's_making": "The film is modelled by 6 cubic, periodic and stoichiometric cells of 150 atoms, with no surface and no hydrogen of their own. A learned potential cooled each from a melt, at 30 K/ps from 1,900 to 700 K, at no pressure. Most compositions were cooled more slowly, but those like this one then tend to crystallise. 2 more of this film's cells were dropped for beginning to crystallise. r²SCAN relaxed the cells to zero pressure, though a cube keeps a shear stress of about 1 GPa, and aged them: it put a vacancy (neutral, and +2) or a proton at each O, or a hydride beside each metal atom, relaxed, undid that and relaxed again, and kept any form that was over 0.04 eV lower with no O–O or metal–metal bond. A wider search can still find lower ones. A sputtered or ALD film isn't made so, and its structure may differ.", "known_errors": "At three sites in r²SCAN with a whole hole, a 3×3×3 mesh in place of the four k-points changed the cross-section by 1% on average, and moved the edge and peaks by at most 0.1 eV, though a faint peak can come or go. No larger cell was tried, and no second code has repeated a spectrum.", "lab_check": "Six measured peaks of crystalline β-Ga₂O₃, In₂O₃ and Mg(OH)₂ were compared with our nearest ones. On the scale that we had fixed beforehand, from the highest peaks of ZnO and MgO, r²SCAN's with a whole hole were 1.0 eV off on average, or 30% of the peaks' spacing, which misses our bar of 15%. That matched different peaks of MgO, so after seeing the spectra we set the scale here on ZnO alone. On it the miss is 0.5 eV (15%) with a whole hole in either functional, which is no fresh test. Half a hole does as well on the oxides, but gives no separate first peak in the hydroxide. The heights weren't checked, and we found no measured spectrum of a film like these or of a defect.", "series": "O K edges: oxygen vacancies in amorphous In–Zn oxide (In:Zn = 1:5)", "cell": {"name": "cell 3, site 145", "atoms_with_no_defect": "In12 Zn60 O78", "side_Å": 12.24, "film's_density_g/cm³": 5.92}, "charge": "+2", "metals_about_the_vacant_site_in_the_perfect_film": "InZn3", "atoms_within_4_Å_of_the_defect_or_described_below,_by_their_numbers_in_this_cell,_xyz_in_Å": "the vacant site: 0.00 0.00 0.00; Zn 49: 0.03 -1.44 1.72; In 4: 1.11 -1.05 -1.66; Zn 51: -1.85 1.37 0.38; O 74: 2.15 0.63 -1.00; O 117: 1.44 -1.97 0.33; O 96: 0.94 0.17 2.30; Zn 60: 2.18 0.80 0.93; O 102: -0.82 -1.96 -1.72; O 73: -2.95 0.17 -0.55; O 119: -1.78 -2.06 1.32; O 95: -0.88 2.89 -0.35; Zn 39: 0.39 2.11 2.54; O 82: -1.51 2.00 2.18; In 5: -2.35 -0.65 -2.45; Zn 65: -1.48 -3.14 -0.28; O 143: -1.69 1.27 -2.81; O 114: 1.97 2.72 1.36; O 103: 1.02 0.15 -3.52; Zn 36: -3.44 -1.08 0.88; Zn 45: 0.79 3.78 0.24; Zn 68: 3.18 -1.82 1.40", "about_this_form": ["A wider search in r²SCAN has since found a lower form at this site and charge."], "O": "atom 117", "is": "the most changed O within 4 Å", "neighbours_(and_how_many_O_each_metal_has)": "Zn at 1.98 Å (4 O), Zn at 2.05 Å (4 O), Zn at 2.05 Å (4 O), In at 2.22 Å (5 O)", "from_the_defect_Å": 2.46, "in_the_perfect_film": "Zn at 1.94 Å (4 O), Zn at 1.94 Å (4 O), Zn at 2.10 Å (5 O), In at 2.23 Å (6 O)", "moved_from_there_Å": 0.17, "initial-state_shift_in_r²SCAN_eV": 0.49, "of_which_the_change_from_the_perfect_film_eV": 0.6, "absorption_in_the_perfect_film": {"cross-section_in_Mb_at_every_0.5_eV_from_528_eV": {"r²SCAN, whole hole": "0.00 0.00 0.00 0.00 0.00 0.01 0.05 0.12 0.24 0.37 0.59 0.85 1.06 1.20 1.11 0.92 0.80 0.71 0.75 0.85 0.83 0.70 0.57 0.49 0.42 0.36 0.35 0.36 0.33 0.33 0.37 0.41 0.39 0.36 0.37 0.37 0.37 0.39 0.41 0.39 0.39", "r²SCAN, half a hole": "0.00 0.00 0.00 0.00 0.02 0.05 0.10 0.17 0.25 0.37 0.52 0.72 1.02 1.21 1.18 1.13 0.99 0.92 0.97 0.96 0.96 0.92 0.80 0.67 0.54 0.49 0.49 0.45 0.41 0.42 0.48 0.48 0.43 0.42 0.42 0.41 0.43 0.45 0.43 0.43 0.45", "LAK, whole hole": "0.00 0.00 0.00 0.00 0.00 0.02 0.05 0.13 0.25 0.39 0.62 0.84 1.05 1.20 1.08 0.88 0.75 0.67 0.71 0.80 0.78 0.67 0.55 0.47 0.41 0.35 0.33 0.35 0.32 0.32 0.36 0.40 0.39 0.36 0.36 0.36 0.36 0.39 0.40 0.38 0.38"}, "peaks_in_eV_(and_Mb)": {"r²SCAN, whole hole": "534.6 (1.20), 537.7 (0.86), 543.6 (0.41)", "r²SCAN, half a hole": "534.6 (1.21), 537.1 (0.98), 543.2 (0.49)", "LAK, whole hole": "534.5 (1.20), 537.7 (0.81), 543.6 (0.41)"}, "edge_eV": {"r²SCAN, whole hole": 532.06, "r²SCAN, half a hole": 531.99, "LAK, whole hole": 532.0}, "mean_energy_eV": {"r²SCAN, whole hole": 538.5, "r²SCAN, half a hole": 538.65, "LAK, whole hole": 538.46}}, "absorption_with_the_defect": {"cross-section_in_Mb_at_every_0.5_eV_from_528_eV": {"r²SCAN, whole hole": "0.00 0.00 0.00 0.00 0.00 0.01 0.04 0.13 0.32 0.55 0.76 0.91 0.92 0.98 1.16 1.18 1.03 0.90 0.82 0.79 0.76 0.62 0.46 0.38 0.33 0.32 0.30 0.29 0.30 0.29 0.31 0.33 0.34 0.34 0.35 0.38 0.39 0.39 0.39 0.37 0.37", "r²SCAN, half a hole": "0.00 0.00 0.00 0.00 0.01 0.03 0.11 0.24 0.39 0.54 0.67 0.75 0.84 1.00 1.24 1.37 1.28 1.13 1.09 1.10 1.02 0.84 0.66 0.51 0.45 0.42 0.39 0.38 0.36 0.36 0.39 0.38 0.37 0.38 0.42 0.43 0.43 0.43 0.41 0.41 0.42", "LAK, whole hole": "0.00 0.00 0.00 0.00 0.00 0.01 0.05 0.15 0.35 0.58 0.76 0.87 0.86 0.98 1.18 1.16 0.99 0.85 0.78 0.74 0.70 0.58 0.44 0.36 0.32 0.30 0.29 0.28 0.28 0.28 0.29 0.32 0.33 0.33 0.35 0.38 0.39 0.39 0.39 0.37 0.36"}, "peaks_in_eV_(and_Mb)": {"r²SCAN, whole hole": "535.3 (1.20)", "r²SCAN, half a hole": "535.5 (1.37)", "LAK, whole hole": "535.2 (1.21)"}, "edge_eV": {"r²SCAN, whole hole": 531.84, "r²SCAN, half a hole": 531.54, "LAK, whole hole": 531.77}, "mean_energy_eV": {"r²SCAN, whole hole": 538.19, "r²SCAN, half a hole": 538.31, "LAK, whole hole": 538.16}}, "change_from_the_perfect_film_eV": {"edge": {"r²SCAN, whole hole": -0.22, "r²SCAN, half a hole": -0.46, "LAK, whole hole": -0.23}, "mean energy": {"r²SCAN, whole hole": -0.3, "r²SCAN, half a hole": -0.34, "LAK, whole hole": -0.29}}, "run_times": ["r²SCAN ground state, with core levels and field gradients, in VASP, 2 runs (149 to 150 atoms): 383 to 422 s each on 16 vCPUs (AMD EPYC).", "r²SCAN single point with a core hole, and its absorption at that density, in VASP, 2 runs (149 to 150 atoms): 1,047 to 1,168 s each on 16 vCPUs (Intel Xeon).", "r²SCAN single point with half a core hole, and its absorption at that density, in VASP, 2 runs (149 to 150 atoms): 1,240 to 1,618 s each on 16 vCPUs (AMD EPYC).", "LAK single point with a core hole, and its absorption at that density, in VASP, 2 runs (149 to 150 atoms): 1,188 to 1,943 s each on 16 vCPUs (AMD EPYC).", "LAK ground state, with core levels and field gradients, in VASP, 2 runs (149 to 150 atoms): 459 to 700 s each on 16 vCPUs (AMD EPYC)."]}